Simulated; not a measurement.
{"formula": "NiAuS2", "space_group": "P6_3/mmc", "property": "Bader charges", "method": {"name": "r²SCAN, with Bader's analysis of the density", "program": "our DFT code", "known_error": "In our tests on over 100 crystals, our DFT code's and VASP's mean charges of an element differed by 0.01 e in the median, and by about 0.3 e at most, in perchlorates, where our DFT code's match a calculation with all the electrons."}, "notes": ["A Bader charge is not an oxidation state: in a salt it's usually smaller, and in an alloy it also counts how the atoms share the space.", "Our own script averages the atoms' charges, and gives any maximum of the density on a bond between two like atoms of a non-metal or metalloid to those atoms.", "Electrons between the atoms, as in an electride, count as an atom's unless the density has a maximum there.", "The values leave out spin–orbit coupling.", "The remaining notes are on the crystal's structure and ground state.", "Without a U, r²SCAN can turn an insulating sulfide or selenide with moments into a metal, as r²SCAN did GaV₄S₈ in our tests, though most such metals had no gap in HSE06 either.", "r²SCAN can give a metal moments that are too large, or that the real one lacks, and can choose the wrong order."], "caution": "The crystal's structure or ground state is in some doubt; see the notes after the results.", "structure": {"cell": {"a": 3.407, "c": 13.977}, "sites": [["Ni", "2a", 0, 0, 0], ["Au", "2c", "1/3", "2/3", 0.25], ["S", "4f", "1/3", "2/3", 0.0856]], "relaxed_in": "r²SCAN", "starting_structure": "a calculated one from the Alexandria database"}, "values": {"mean_charges_e": {"Ni": 0.79, "Au": 0.16, "S": -0.47}, "mean_basin_volumes_Å3": {"Ni": 9.4, "Au": 23.9, "S": 18.5}}, "ground_state": {"method": "r²SCAN", "program": "our DFT code", "energy_above_hull_meV_per_atom": 0, "magnetic_order": "antiferromagnetic"}, "notes_on_the_results": {"notes": ["The remaining notes are on the crystal's structure and ground state.", "The Ni ions lie on a symmetry axis and, by a rough count from the net moment, may have their d level partly filled, and no run started from a Jahn–Teller distortion that alternates from ion to ion. So r²SCAN could have missed a gap that needs such a distortion, or an order of the orbitals or charges."]}, "run_times": {"this_property": ["Our DFT code, r²SCAN single point with Bader charges (8 atoms, 900 k-points, spin-polarised): 33 s on 16 vCPUs (Intel Xeon)."]}}